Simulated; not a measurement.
{"series": "The step along [1-10] on Mo(110)", "what_changes": "the terraces' width", "about": "These values are gathered from the members' own records, and the series may have further members that aren't given here. A pair of members is compared in the methods that have both. The methods disagree on it if two put it in opposite orders, each by more than any stated margin, and it's otherwise too close to tell if one is within that margin. Signs are counted likewise. A percentage is null where the mean size is within the margin. Agreement between methods doesn't show that they're right.", "quantities": [{"quantity": "the step's energy, in meV/Å", "methods_and_checks": ["Single points in VASP on PBEsol's structures, each stretched to the method's own bulk lattice, at 0 K and with no reconstruction. The slabs are about 18 Å thick, with 0.3 eV of smearing. The method missed our check against 13 measured step energies: r²SCAN+rVV10 was within 20% on Cu, Ag, Pt and Pb, but far off on TiN(111) and Nb(110). Its dipoles were 28% and 76% under two measured ones."], "members": [{"member": "4.7 Å, on (3 3 -2)", "r²SCAN+rVV10": 179.3, "PBEsol": 173.8, "RPBE": 142.8, "LDA": 177.2}, {"member": "7.8 Å, on (5 5 -2)", "r²SCAN+rVV10": 184.6, "PBEsol": 178.9, "RPBE": 148.0, "LDA": 182.9}, {"member": "10.9 Å, on (7 7 -2)", "r²SCAN+rVV10": 197.5, "PBEsol": 190.3, "RPBE": 159.8, "LDA": 193.1}, {"member": "14.1 Å, on (9 9 -2)", "r²SCAN+rVV10": 195.2, "PBEsol": 184.8, "RPBE": 155.3, "LDA": 187.0}], "agreement": {"margin": 3.0, "all methods": {"on_each_member's_sign": {"agree": 4, "disagree": 0}, "on_each_pair's_order": {"agree": 5, "disagree": 0, "too_close_to_tell": 1}}, "PBEsol against r²SCAN+rVV10": {"on_each_member's_sign": {"agree": 4, "disagree": 0}, "on_each_pair's_order": {"agree": 5, "disagree": 0, "too_close_to_tell": 1}, "mean_difference": -7.2, "mean_absolute_difference_as_percent_of_the_mean_size": 3.8, "mean_absolute_difference_in_changes_between_members_as_percent_of_their_mean_size": 24.8}, "RPBE against r²SCAN+rVV10": {"on_each_member's_sign": {"agree": 4, "disagree": 0}, "on_each_pair's_order": {"agree": 5, "disagree": 0, "too_close_to_tell": 1}, "mean_difference": -37.7, "mean_absolute_difference_as_percent_of_the_mean_size": 19.9, "mean_absolute_difference_in_changes_between_members_as_percent_of_their_mean_size": 17.3}, "LDA against r²SCAN+rVV10": {"on_each_member's_sign": {"agree": 4, "disagree": 0}, "on_each_pair's_order": {"agree": 5, "disagree": 0, "too_close_to_tell": 1}, "mean_difference": -4.1, "mean_absolute_difference_as_percent_of_the_mean_size": 2.2, "mean_absolute_difference_in_changes_between_members_as_percent_of_their_mean_size": 33.4}}}, {"quantity": "the step's dipole, in debye for each period", "methods_and_checks": ["Single points in VASP on PBEsol's structures, each stretched to the method's own bulk lattice, at 0 K and with no reconstruction. The slabs are about 18 Å thick, with 0.3 eV of smearing. The method missed our check against 13 measured step energies: r²SCAN+rVV10 was within 20% on Cu, Ag, Pt and Pb, but far off on TiN(111) and Nb(110). Its dipoles were 28% and 76% under two measured ones."], "members": [{"member": "4.7 Å, on (3 3 -2)", "r²SCAN+rVV10": 0.375, "PBEsol": 0.364, "RPBE": 0.357, "LDA": 0.356}, {"member": "7.8 Å, on (5 5 -2)", "r²SCAN+rVV10": 0.442, "PBEsol": 0.416, "RPBE": 0.408, "LDA": 0.401}, {"member": "10.9 Å, on (7 7 -2)", "r²SCAN+rVV10": 0.385, "PBEsol": 0.362, "RPBE": 0.353, "LDA": 0.35}, {"member": "14.1 Å, on (9 9 -2)", "r²SCAN+rVV10": 0.367, "PBEsol": 0.348, "RPBE": 0.337, "LDA": 0.339}], "agreement": {"margin": 0.02, "all methods": {"on_each_member's_sign": {"agree": 4, "disagree": 0}, "on_each_pair's_order": {"agree": 3, "disagree": 0, "too_close_to_tell": 3}}, "PBEsol against r²SCAN+rVV10": {"on_each_member's_sign": {"agree": 4, "disagree": 0}, "on_each_pair's_order": {"agree": 3, "disagree": 0, "too_close_to_tell": 3}, "mean_difference": -0.0198, "mean_absolute_difference_as_percent_of_the_mean_size": 5.0, "mean_absolute_difference_in_changes_between_members_as_percent_of_their_mean_size": 20.9}, "RPBE against r²SCAN+rVV10": {"on_each_member's_sign": {"agree": 4, "disagree": 0}, "on_each_pair's_order": {"agree": 3, "disagree": 0, "too_close_to_tell": 3}, "mean_difference": -0.0285, "mean_absolute_difference_as_percent_of_the_mean_size": 7.3, "mean_absolute_difference_in_changes_between_members_as_percent_of_their_mean_size": 21.3}, "LDA against r²SCAN+rVV10": {"on_each_member's_sign": {"agree": 4, "disagree": 0}, "on_each_pair's_order": {"agree": 3, "disagree": 0, "too_close_to_tell": 3}, "mean_difference": -0.0307, "mean_absolute_difference_as_percent_of_the_mean_size": 7.8, "mean_absolute_difference_in_changes_between_members_as_percent_of_their_mean_size": 31.1}}}]}